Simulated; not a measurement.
{"formula": "Cs3CuTeS9", "space_group": "Cmce", "property": "refractive index and optical absorption", "method": {"name": "r²SCAN+rVV10 by independent particles, moved to HSE06's gap, without excitons, local fields, phonons or spin–orbit coupling", "program": "dft", "known_error": "In our tests on 54 crystals with direct gaps over 1.2 eV, it missed the refractive index measured below the gap by 3% on average, while Abbe numbers were about a quarter too high, and absorption near the edge was often only half the measured."}, "notes": ["Local fields, which are strong in a molecule or a molecular ion, would lower the index most along its bonds, and can halve the birefringence. If p, d or f levels of Te form a band edge, spin–orbit coupling mixes them, which can brighten a weak or forbidden transition, though not one that parity forbids, and can shrink the spread between polarisations.", "The onsets share the error of HSE06's gap. In our tests on 80 compounds of Cu or Ag, HSE06 missed the measured gap by 0.35 eV on average, and was usually too narrow.", "The remaining notes are on the crystal's structure and ground state.", "r²SCAN+rVV10 puts Cu's and Ag's filled d levels too high, so such a compound's gap is typically 0.6 to 1.1 eV too narrow, and can close."], "structure": {"cell": {"a": 20.984, "b": 13.082, "c": 11.907}, "sites": [["Cs", "8f", 0, 0.0412, 0.1684], ["Cs", "16g", 0.1545, 0.2027, 0.6779], ["Cu", "8d", 0.4311, 0, 0], ["Te", "8f", 0, 0.2342, 0.4209], ["S", "8f", 0, 0.1221, 0.5842], ["S", "16g", 0.0872, 0.159, 0.9532], ["S", "16g", 0.1261, 0.063, 0.3538], ["S", "16g", 0.2093, 0.133, 0.4027], ["S", "16g", 0.2197, 0.0243, 0.0837]], "relaxed_in": "r²SCAN+rVV10", "starting_structure": "a measured one from the Crystallography Open Database"}, "values": {"refractive_index_at_long_wavelengths": 2.2, "electronic_permittivity": 4.83, "refractive_index_at_589_nm": 2.36, "refractive_index_at_589_nm_by_polarisation": {"along a": 2.56, "along b": 2.32, "along c": 2.18}, "birefringence_at_long_wavelengths": 0.306, "birefringence_at_589_nm": 0.381, "abbe_number": null, "onset_of_direct_absorption_at_1_per_μm_eV": 2.48, "onset_above_band_gap_eV": 0.12, "onset_of_direct_absorption_at_10_per_μm_eV": 3.05, "direct_absorption_at_589_nm_per_μm": 0, "efficiency_of_an_ideal_solar_cell_0.5_μm_thick_by_direct_absorption_percent": 12.3}, "ground_state": {"method": "r²SCAN+rVV10", "program": "dft", "energy_above_hull_meV_per_atom": 0, "magnetic_order": "none"}, "notes_on_the_results": {"notes": ["Every transition is moved up by 0.86 eV, which makes the least direct gap 2.36 eV, as in HSE06. That is also its band gap.", "The transition across r²SCAN+rVV10's least direct gap, at Γ, is forbidden or nearly so: its Kane energy 2|p|²/m is under 0.01 eV. The first transition at that point whose mean Kane energy is 1 eV or more lies 1.34 eV higher.", "Some polarisation reaches 1 per μm at 2.44 eV, and at 2.61 eV all of them do, a spread of 0.17 eV. By axis, it is first reached at 2.44 eV along a, 2.61 eV along b and 2.51 eV along c.", "Up to 9 eV, the mean ε₂, smoothed by 0.1 eV, has peaks of 4.7 at 5.3 eV, 3.9 at 6.7 eV and 5.6 at 7.6 eV.", "The mean index rises by 0.2130 from 656 to 486 nm, for an Abbe number of 6.4, which doesn't count, since the crystal absorbs at or near those wavelengths.", "Sunlight (AM1.5G) offers 8.1 mA/cm² above the band gap of 2.36 eV, of which a film 500 nm thick on a mirror, with no reflection at its front, absorbs 6.5. With only the radiative loss of a perfect absorber with that gap, a film's efficiency would be 12.3%."]}, "run_times": {"this_property": ["HSE06 single point with band energies (56 atoms, 4 k-points, bands at 3 k-points): 61 s on 32 vCPUs (AMD EPYC).", "r²SCAN+rVV10 single point with independent-particle optics (56 atoms, 16 k-points, 8-point k-mesh for the optics, 518 bands, k·p interpolation between the k-points): 2.1 min on 16 vCPUs (AMD EPYC).", "r²SCAN+rVV10 single point with independent-particle optics (56 atoms, 16 k-points, 1 k-point for the optics, 103 empty bands): 69 s on 16 vCPUs (AMD EPYC).", "Together these used 85 vCPU-minutes."]}}